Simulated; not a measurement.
{"formula": "CsScSnCl6", "space_group": "P312", "property": "effective masses", "method": {"name": "r²SCAN+rVV10 without spin–orbit coupling or phonons, as the bare bands' conductivity masses, averaged over each edge's carriers at 300 K", "program": "The DFT code and BoltzTraP2 26.3.1"}, "notes": ["A carrier's mass is the harmonic mean over directions.", "The distance to the next band is the least at one k-point, among the states within 0.1 eV of the edge.", "A density-of-states mass gives the effective density of states at 300 K, and can lie under the conductivity mass where a band isn't parabolic.", "Spin–orbit coupling on its heavy atoms can change the masses markedly.", "Values are capped at 50 mₑ. A heavier mass is only rough, and the interpolation's noise can make it far too light.", "Coordinates of k are in the reciprocal axes of the conventional cell.", "The remaining notes are on the crystal's structure and ground state.", "The gap of a halide in r²SCAN+rVV10 is typically 25 to 35% too narrow, by our tests."], "caution": "Some of these results are doubtful; see the notes after them.", "structure": {"cell": {"a": 7.008, "c": 7.375}, "sites": [["Cs", "1a", 0, 0, 0], ["Sc", "1d", "1/3", "2/3", 0.5], ["Sn", "1f", "2/3", "1/3", 0.5], ["Cl", "6l", 0.0347, 0.3881, 0.3019]], "relaxed_in": "r²SCAN+rVV10", "starting_structure": "a calculated one from the Alexandria database"}, "values": {"electron_mass_mₑ": "over 50", "electron_masses_by_direction_mₑ": {"in the ab plane": "over 50", "along c": "over 50"}, "electron_density_of_states_mass_mₑ": 31, "effective_density_of_conduction_states_at_300_K_per_cm3": 4.4e+21, "conduction_bottom_at": "near k = (0.33, −0.17, 0.08)", "distance_to_the_next_conduction_band_eV": 0.0, "hole_mass_mₑ": 17, "hole_masses_by_direction_mₑ": {"in the ab plane": 13, "along c": 44}, "hole_density_of_states_mass_mₑ": 14, "effective_density_of_valence_states_at_300_K_per_cm3": 1.3e+21, "valence_top_at": "near k = (0.67, −0.33, 0.4)", "distance_to_the_next_valence_band_eV": 1.47}, "ground_state": {"method": "r²SCAN+rVV10", "program": "dft", "energy_above_hull_meV_per_atom": 60, "magnetic_order": "none"}, "notes_on_the_results": {"notes": ["Electrons, whose edge lies at a point near k = (0.33, −0.17, 0.08): 62 mₑ in the ab plane and 71 along c, with a harmonic mean of 65. Their density-of-states mass, with all bands and valleys, is 31.3 mₑ. At the edge's own wavevector, the next band lies 0.05 eV higher. Among the states within 0.1 eV of the edge, that vertical distance falls to zero."], "on_the_method": {"known_error": "We have no test on bands as narrow as its electrons' and holes', whose masses depend strongly on the functional, and whose real carriers often hop as small polarons."}}, "run_times": {"this_property": ["r²SCAN+rVV10 single point with band energies, 2 runs (9 atoms, 48 k-points): 9 s (bands at 2 k-points) and 16 s (bands at 33 k-points) on 4 vCPUs (Intel Xeon).", "r²SCAN+rVV10 single point with band energies, 3 runs (9 atoms, 48 k-points): from 6 s (bands at 114 k-points) to 13 s (bands at 320 k-points) on 16 vCPUs (AMD EPYC), summing to 31 s.", "BoltzTraP2, band interpolation and Boltzmann transport (9 atoms, 4 bands, 107 irreducible k-points): 3 s on 4 vCPUs (AMD EPYC).", "Together these used 10 vCPU-minutes."]}}